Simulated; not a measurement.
{"formula": "TlW(PO4)2", "space_group": "P-1", "property": "relaxed structure and formation energy", "method": {"name": "r²SCAN+U (U = 3 eV on W)", "program": "dft", "known_error": "On oxides and halides with a U in our tests, it missed measured formation enthalpies by 0.03 eV per atom and volumes by 1% on average. Its competing phases and elements may have used any of our builds. Put on one zero, their energies agreed within 0.13 meV per atom in nine of ten, but about one magnetic run in fifty ended in another state."}, "notes": ["A learned potential took the relaxation's first steps, and DFT finished it. No distortion of lower symmetry was looked for, except any that an order of spins or orbitals brings, so the crystal may be unstable against one.", "The values with spin–orbit coupling rest on a further run, with no atom moved and the spins started along c. All the others leave it out.", "The hull is built from a list of measured and predicted phases of these elements, in the same method. Most of those were relaxed by a learned potential and then loosely by DFT, which in a few left the potential's cell as it was.", "The energies of the metals with a U, and of O₂, F₂ and Cl₂, each have a shift that is fitted to measured formation enthalpies.", "A label such as O1 counts that element's sites, in the structure's order.", "The formation energy is relative to hcp Tl, W's fitted energy, black P (measured enthalpies usually start from red P or else from white P, which lies higher) and O₂'s fitted energy.", "Our list of phases has no other structure of this formula, so none was compared.", "The formation energy isn't corrected for spin–orbit coupling.", "The gap in r²SCAN+U may be too narrow, but a U on Mo or W can also open a gap in a crystal that is really a metal.", "The magnetic orders were compared without spin–orbit coupling, which is strong on W, and can change which is lowest.", "r²SCAN+U can choose the wrong magnetic order, or give one to a crystal that really has none.", "A U can give moments to a compound with one d electron that really has none, as it does the metal SrVO₃, and VO₂, whose ions really pair.", "With a U, an order of the d orbitals can distort a crystal far more than it really does."], "caution": "Some of these results are doubtful; see the notes after them.", "values": {"formation_energy_eV_per_atom": -2.214, "energy_above_hull_meV_per_atom": 9, "band_gap_eV": 1.55, "gap_is_direct": false, "least_direct_gap_eV": 1.59, "density_g_per_cm3": 5.41, "volume_Å3_per_atom": 14.79, "magnetic_order": "ferromagnetic", "kind_of_order_is_decided_in_this_method": false, "net_moment_μB_per_formula_unit": 1.0, "band_gap_with_spin_orbit_eV": 1.57, "dimensions_of_bonding": 3, "is_polar": false, "nearest_neighbours_Å": {"P–O": 1.48, "W–O": 1.92, "Tl–O": 3.0}, "neighbours": {"Tl": "8 O (2 at 3.00, 4 at 3.02 and 2 at 3.56 Å) [2 more O at 3.67 Å]", "W": "6 O (2 at 1.92 and 4 at 1.98 Å) [WO₆ octahedron]", "P": "4 O at 1.48 to 1.57 Å", "O1": "1 P at 1.56 Å, 1 W at 1.98 Å (P–O–W 139°) and 1 Tl at 3.56 Å", "O2 and O4": "1 P at 1.55 to 1.57 Å and 1 W at 1.92 to 1.98 Å (P–O–W 140 to 146°)", "O3": "1 P at 1.48 Å and 3 Tl (1 at 3.00 and 2 at 3.02 Å)"}, "shortest_distances_of_other_pairs_Å": {"Tl–P": 3.76}, "lowest_mixture_of_other_formulas": [{"formula": "WO(PO4)", "space_group": "P2_12_12_1", "share_of_atoms": 0.583, "formation_energy_eV_per_atom": -2.329, "structure_is_from": "the Materials Project"}, {"formula": "TlPO3", "space_group": "P-42_1c", "share_of_atoms": 0.417, "formation_energy_eV_per_atom": -2.075, "structure_is_from": "the Materials Project"}], "energy_above_that_mixture_meV_per_atom": 9}, "structure": {"cell": {"a": 4.868, "b": 4.879, "c": 8.973, "alpha": 105.07, "beta": 90.14, "gamma": 119.21}, "sites": [["Tl", "1a", 0, 0, 0], ["W", "1f", 0.5, 0, 0.5], ["P", "2i", 0.225, 0.4661, 0.7045], ["O", "2i", 0.1133, 0.8435, 0.3541], ["O", "2i", 0.2402, 0.7244, 0.6295], ["O", "2i", 0.301, 0.5879, 0.8772], ["O", "2i", 0.4596, 0.356, 0.6287]], "relaxed_in": "r²SCAN+U (U = 3 eV on W)", "before_relaxation": {"source": "a calculated one from the Alexandria database", "space_group": "R-3", "cell": {"a": 5.044, "c": 26.344}, "sites": [["Tl", "3a", 0, 0, 0], ["W", "3b", 0, 0, 0.5], ["P", "6c", 0, 0, 0.2339], ["O", "6c", 0, 0, 0.2906], ["O", "18f", 0.0196, 0.4173, 0.8778]]}}, "notes_on_the_results": {"notes": ["The crystal's relaxation began in space group R-3 with 12 atoms in the primitive cell, and didn't keep that symmetry.", "Through its 8 O, Tl shares edges with 6 Tl and 2 P, and corners with 2 W and 4 P. Through its 6 O, W shares corners with 2 Tl and 6 P. Through its 4 O, P shares an edge with 1 Tl, and corners with 2 Tl and 3 W.", "The magnetic order is undecided, since the lowest states are too close to rank with confidence.", "Occupations of the d shells' natural orbitals, out of 1 for each spin, with U = 3 eV on W: W, majority 0.97, 0.36, 0.34, 0.30, 0.26 and minority 0.35, 0.34, 0.26, 0.23, 0.18.", "The electrons with a U may settle in several states, and this is the lowest that a search found in this cell. The orbitals with a U have less symmetry than the starting structure, and the atoms were free to follow.", "The band gap is indirect, from the zone-boundary point k = (0, 0.5, 0) to the zone-boundary point k = (0, 0.5, −0.5). Both edges of the gap belong to the majority spin. The least direct gap within one spin lies at the zone-boundary point k = (0, 0.5, −0.5). Here k is in the reciprocal axes of the conventional cell."]}, "run_times": {"relaxation_and_ground_state": ["The learned potential PET-MAD, first guess at the structure, which DFT may not use (12 atoms): 11 s on 4 vCPUs (Intel Xeon).", "r²SCAN+U single point (12 atoms, 50 k-points, spin-polarised): 24 s on 4 vCPUs (Intel Xeon).", "r²SCAN+U search for the lowest filling of the orbitals, 3 runs (12 atoms, spin-polarised, light settings): from 17 s (18 k-points) to 3.0 min (16 k-points) on 4 vCPUs (Intel Xeon), summing to 4.9 min.", "r²SCAN+U single point, 17 runs (12 atoms): from 13 s (32 k-points, spin-polarised, light settings) to 39 s (72 k-points, spin-polarised, light settings) on 4 vCPUs (Intel Xeon), summing to 7.8 min.", "r²SCAN+U single point, 9 runs (spin-polarised, light settings): from 7 s (12 atoms, 80 k-points) to 29 s (48 atoms, 20 k-points) on 16 vCPUs (Intel Xeon), summing to 2.1 min.", "r²SCAN+U relaxation, 5 runs (spin-polarised): from 12 s (12 atoms, 224 k-points, 2 steps) to 56 s (12 atoms, 60 k-points, 19 steps) on 16 vCPUs, summing to 2.7 min.", "r²SCAN+U single point with band energies, 3 runs (12 atoms, 224 k-points, spin-polarised): from 14 s (bands at 228 k-points) to 24 s (bands at 60 k-points) on 16 vCPUs, summing to 54 s.", "r²SCAN+U single point with band energies (12 atoms, 32 k-points, bands at 17 k-points, spin-polarised): 20 s on 4 vCPUs (Intel Xeon).", "r²SCAN+U+SOC single point with band energies (12 atoms, 32 k-points, bands at 17 k-points): 16 s on 16 vCPUs (Intel Xeon).", "Together these used 2.5 vCPU-hours."]}}